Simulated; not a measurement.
{"series": "Atoms on a site of Mo, beside C on a site of S, in monolayer MoS₂", "what_changes": "what is put in", "about": "These values are gathered from the members' own records, and the series may have further members that aren't given here. A pair of members is compared in the methods that have both. The methods disagree on it if two put it in opposite orders, each by more than any stated margin, and it's otherwise too close to tell if one is within that margin. Signs are counted likewise. A percentage is null where the mean size is within the margin. Agreement between methods doesn't show that they're right.", "quantities": [{"quantity": "the neutral defect's formation energy, with every element from its own phase, in eV", "methods_and_checks": ["Plane-wave DFT, of single defects or pairs in free-standing monolayers, in cells of 72 to 252 sites at Γ, with no spin–orbit coupling. Each charge's lowest shape and spin was searched for, and charged cells are corrected to a lone defect. HSE06, r²SCAN+rVV10 and rev-vdW-DF2 are relaxed on their own lattices. The screened hybrid, whose exact exchange follows the sheet's screening, is a single point on HSE06's structure. X_Y is X on a site of Y, v a vacancy, ad an adatom and i an interstitial. The levels missed their lab check, by about 15% of the gap against 12 that were measured on substrates, and ordered those no better than chance. HSE06's type of doping was right in 24 of 26 cases. No formation energy was checked against a measurement."], "members": [{"member": "V_Mo–C_S", "note": "Its reservoir is a metal that HSE06 suits poorly.", "HSE06": 3.85, "r²SCAN+rVV10": 3.81, "rev-vdW-DF2": 3.83}, {"member": "Nb_Mo–C_S", "HSE06": 3.58, "r²SCAN+rVV10": 3.49, "rev-vdW-DF2": 3.5}, {"member": "Re_Mo–C_S", "note": "Its reservoir is a metal that HSE06 suits poorly.", "HSE06": 4.72, "r²SCAN+rVV10": 4.72, "rev-vdW-DF2": 4.61}], "agreement": {"margin": 0.1, "all methods": {"on_each_member's_sign": {"agree": 3, "disagree": 0}, "on_each_pair's_order": {"agree": 3, "disagree": 0}}, "r²SCAN+rVV10 against HSE06": {"on_each_member's_sign": {"agree": 3, "disagree": 0}, "on_each_pair's_order": {"agree": 3, "disagree": 0}, "mean_difference": -0.0433, "mean_absolute_difference_as_percent_of_the_mean_size": 1.1, "mean_absolute_difference_in_changes_between_members_as_percent_of_their_mean_size": 7.9}, "rev-vdW-DF2 against HSE06": {"on_each_member's_sign": {"agree": 3, "disagree": 0}, "on_each_pair's_order": {"agree": 3, "disagree": 0}, "mean_difference": -0.07, "mean_absolute_difference_as_percent_of_the_mean_size": 1.7, "mean_absolute_difference_in_changes_between_members_as_percent_of_their_mean_size": 7.9}}}, {"quantity": "the (+1/0) level, in eV above the middle of each method's own gap", "methods_and_checks": ["Plane-wave DFT, of single defects or pairs in free-standing monolayers, in cells of 72 to 252 sites at Γ, with no spin–orbit coupling. Each charge's lowest shape and spin was searched for, and charged cells are corrected to a lone defect. HSE06, r²SCAN+rVV10 and rev-vdW-DF2 are relaxed on their own lattices. The screened hybrid, whose exact exchange follows the sheet's screening, is a single point on HSE06's structure. X_Y is X on a site of Y, v a vacancy, ad an adatom and i an interstitial. The levels missed their lab check, by about 15% of the gap against 12 that were measured on substrates, and ordered those no better than chance. HSE06's type of doping was right in 24 of 26 cases. No formation energy was checked against a measurement."], "members": [{"member": "V_Mo–C_S", "note": "HSE06's gap is 2.22 eV.", "HSE06": -1.07, "screened hybrid": -1.05, "r²SCAN+rVV10": -1.03, "rev-vdW-DF2": -1.06}, {"member": "Nb_Mo–C_S", "note": "HSE06's gap is 2.22 eV.", "HSE06": -1.04, "screened hybrid": -1.03, "r²SCAN+rVV10": -1.01, "rev-vdW-DF2": -1.02}, {"member": "Re_Mo–C_S", "note": "HSE06's gap is 2.22 eV.", "HSE06": -0.56, "screened hybrid": -0.6, "r²SCAN+rVV10": -0.56, "rev-vdW-DF2": -0.5}], "agreement": {"margin": 0.1, "all methods": {"on_each_member's_sign": {"agree": 3, "disagree": 0}, "on_each_pair's_order": {"agree": 2, "disagree": 0, "too_close_to_tell": 1}}, "screened hybrid against HSE06": {"on_each_member's_sign": {"agree": 3, "disagree": 0}, "on_each_pair's_order": {"agree": 2, "disagree": 0, "too_close_to_tell": 1}, "mean_difference": -0.00333, "mean_absolute_difference_as_percent_of_the_mean_size": 2.6, "mean_absolute_difference_in_changes_between_members_as_percent_of_their_mean_size": 11.8}, "r²SCAN+rVV10 against HSE06": {"on_each_member's_sign": {"agree": 3, "disagree": 0}, "on_each_pair's_order": {"agree": 2, "disagree": 0, "too_close_to_tell": 1}, "mean_difference": 0.0233, "mean_absolute_difference_as_percent_of_the_mean_size": 2.6, "mean_absolute_difference_in_changes_between_members_as_percent_of_their_mean_size": 7.8}, "rev-vdW-DF2 against HSE06": {"on_each_member's_sign": {"agree": 3, "disagree": 0}, "on_each_pair's_order": {"agree": 2, "disagree": 0, "too_close_to_tell": 1}, "mean_difference": 0.03, "mean_absolute_difference_as_percent_of_the_mean_size": 3.4, "mean_absolute_difference_in_changes_between_members_as_percent_of_their_mean_size": 9.8}}}, {"quantity": "the (0/-1) level, in eV above the middle of each method's own gap", "methods_and_checks": ["Plane-wave DFT, of single defects or pairs in free-standing monolayers, in cells of 72 to 252 sites at Γ, with no spin–orbit coupling. Each charge's lowest shape and spin was searched for, and charged cells are corrected to a lone defect. HSE06, r²SCAN+rVV10 and rev-vdW-DF2 are relaxed on their own lattices. The screened hybrid, whose exact exchange follows the sheet's screening, is a single point on HSE06's structure. X_Y is X on a site of Y, v a vacancy, ad an adatom and i an interstitial. The levels missed their lab check, by about 15% of the gap against 12 that were measured on substrates, and ordered those no better than chance. HSE06's type of doping was right in 24 of 26 cases. No formation energy was checked against a measurement."], "members": [{"member": "V_Mo–C_S", "note": "HSE06's gap is 2.22 eV.", "HSE06": -0.11, "screened hybrid": -0.1, "r²SCAN+rVV10": -0.09, "rev-vdW-DF2": -0.15}, {"member": "Nb_Mo–C_S", "note": "HSE06's gap is 2.22 eV.", "HSE06": -0.2, "screened hybrid": -0.21, "r²SCAN+rVV10": -0.18, "rev-vdW-DF2": -0.21}, {"member": "Re_Mo–C_S", "note": "HSE06's gap is 2.22 eV.", "HSE06": 0.76, "screened hybrid": 0.75, "r²SCAN+rVV10": 0.68, "rev-vdW-DF2": 0.56}], "agreement": {"margin": 0.1, "all methods": {"on_each_member's_sign": {"agree": 2, "disagree": 0, "too_close_to_tell": 1}, "on_each_pair's_order": {"agree": 2, "disagree": 0, "too_close_to_tell": 1}}, "screened hybrid against HSE06": {"on_each_member's_sign": {"agree": 2, "disagree": 0, "too_close_to_tell": 1}, "on_each_pair's_order": {"agree": 2, "disagree": 0, "too_close_to_tell": 1}, "mean_difference": -0.00333, "mean_absolute_difference_as_percent_of_the_mean_size": 2.8, "mean_absolute_difference_in_changes_between_members_as_percent_of_their_mean_size": 2.1}, "r²SCAN+rVV10 against HSE06": {"on_each_member's_sign": {"agree": 2, "disagree": 0, "too_close_to_tell": 1}, "on_each_pair's_order": {"agree": 2, "disagree": 0, "too_close_to_tell": 1}, "mean_difference": -0.0133, "mean_absolute_difference_as_percent_of_the_mean_size": 11.2, "mean_absolute_difference_in_changes_between_members_as_percent_of_their_mean_size": 10.4}, "rev-vdW-DF2 against HSE06": {"on_each_member's_sign": {"agree": 3, "disagree": 0}, "on_each_pair's_order": {"agree": 2, "disagree": 0, "too_close_to_tell": 1}, "mean_difference": -0.0833, "mean_absolute_difference_as_percent_of_the_mean_size": 23.4, "mean_absolute_difference_in_changes_between_members_as_percent_of_their_mean_size": 19.8}}}]}